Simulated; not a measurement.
{"formula": "CsDyCdSe3", "space_group": "Cmcm", "property": "relaxed structure and ground state", "method": {"name": "revPBE", "program": "our DFT code", "in_general": "The crystal is relaxed with density functional theory in our DFT code, a plane-wave PAW code, using revPBE, a GGA functional, with spin. DFT starts from a learned potential's guess (PET-MAD or PET-OMat) where that lies near the starting structure, and from the starting structure too where the guess goes far. A few collinear magnetic orders are tried wherever a moment survives, and the relaxation keeps the starting symmetry unless such an order lowers it. All this is at 0 K, for perfectly ordered crystals, without zero-point energy, spin–orbit coupling, a Hubbard U or long-range dispersion forces.", "caveats": ["Holding 4f in the core can leave false steps in formation energy against La and Lu, which keep it in the valence. We haven't measured them in revPBE. A frozen 4f shell overstates the lanthanides' contraction. In our r²SCAN tests against measured cells, insulators' volumes were typically 2% too large with Pr or Nd and 1 to 2% too small with Dy to Tm, against 0.5% too large with Y, La or Lu.", "Our PAW files hold the 4f electrons of Dy in the core, as those of a trivalent ion, so its 4f moments and levels are left out unless a method treats that shell by name."]}, "notes": ["Dy is calculated as trivalent, with its 4f electrons held in the core, so their moment and levels are left out. Its PAW file is pslibrary's, regenerated by Quantum ESPRESSO 7.5's atomic code with an added f projector that was set by agreement with VASP.", "Holding 4f in the core can leave false steps in formation energy against La and Lu, which keep it in the valence. We haven't measured them in revPBE. A frozen 4f shell overstates the lanthanides' contraction. In our r²SCAN tests against measured cells, insulators' volumes were typically 2% too large with Pr or Nd and 1 to 2% too small with Dy to Tm, against 0.5% too large with Y, La or Lu."], "values": {"volume_Å3_per_atom": 34.58, "density_g_per_cm3": 5.16, "formation_energy_eV_per_atom": -1.342, "band_gap_eV": 2.14, "least_direct_gap_eV": 2.14, "magnetic_order_without_4f_moments": "none"}, "structure": {"cell": {"a": 4.352, "b": 16.819, "c": 11.338}, "sites": [["Cs", "4c", 0, 0.2555, 0.25], ["Dy", "4a", 0, 0, 0], ["Cd", "4c", 0, 0.5378, 0.25], ["Se", "4c", 0, 0.941, 0.25], ["Se", "8f", 0, 0.3866, 0.5465]], "relaxed_in": "revPBE", "starting_structure": "a measured one from the Crystallography Open Database", "before_relaxation": {"space_group": "Cmcm", "cell": {"a": 4.242, "b": 15.827, "c": 11.083}, "sites": [["Cs", "4c", 0, 0.2574, 0.25], ["Dy", "4a", 0, 0, 0], ["Cd", "4c", 0, 0.5417, 0.25], ["Se", "4c", 0, 0.9402, 0.25], ["Se", "8f", 0, 0.3798, 0.5453]]}}, "measured": ["Measured at 153 K: a = 4.242 Å, b = 15.827 Å and c = 11.083 Å (Mitchell et al., Inorganic Chemistry, 2003; COD 4313794). The relaxed volume is 11.5% larger. In the measured cell, the relaxed fractional coordinates put every atom within 0.11 Å of its measured place."], "notes_on_the_results": {"notes": ["Relaxed CsDyCdSe₃: space group Cmcm, 12 atoms in the primitive cell, 34.58 Å³ per atom, 5.16 g/cm³", "Neighbours: Cs has 8 Se (2 at 3.81, 4 at 3.97 and 2 at 4.02 Å). Dy has 6 Se (4 at 2.94 and 2 at 3.00 Å) [DySe₆ octahedron, angles 85 to 95°]. Cd has 4 Se (2 at 2.63 and 2 at 2.72 Å) [CdSe₄ tetrahedron, angles 106 to 122°]. Se1 has 2 Cd at 2.72 Å (106° apart), 2 Dy at 3.00 Å and 2 Cs at 3.81 Å. Se2 has 1 Cd at 2.63 Å, 2 Dy at 2.94 Å and 3 Cs (2 at 3.97 and 1 at 4.02 Å). The shortest Dy–Cd distance is 3.63 Å.", "Formation energy: −1.342 eV per atom, from bcc Cs (space group Im-3m), hcp Dy (space group P6_3/mmc), hcp Cd (space group P6_3/mmc) and trigonal Se (space group P3_121).", "Magnetism: no moments survive from a start with parallel spins. Dy's 4f moment is left out, since its 4f electrons are held in the core.", "Band gap (revPBE): 2.14 eV, direct, at Γ."]}, "run_times": {"this_calculation": ["Our DFT code, revPBE single point, 2 runs (12 atoms): 20 s (120 k-points) and 29 s (24 k-points, spin-polarised) on 4 vCPUs (AMD EPYC).", "Our DFT code, revPBE relaxation (12 atoms, 24 k-points, 7 steps): 57 s on 4 vCPUs (AMD EPYC).", "Our DFT code, revPBE single point with band energies, 2 runs (12 atoms, 24 k-points): 8 s (bands at 4 k-points) and 22 s (bands at 48 k-points) on 4 vCPUs (AMD EPYC).", "Together these used 9.1 vCPU-minutes."]}}